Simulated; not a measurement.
{"formula": "YVFe10Co", "space_group": "Imm2", "property": "relaxed structure and formation energy", "method": {"name": "r²SCAN", "program": "dft", "known_error": "On magnetic metals in our tests, it missed measured formation enthalpies by 0.08 eV per atom and volumes by 2% on average. Its competing phases and elements may have used any of our builds. Put on one zero, their energies agreed within 0.13 meV per atom in nine of ten, but about one magnetic run in fifty ended in another state."}, "notes": ["A learned potential took the relaxation's first steps, and DFT finished it. No distortion of lower symmetry was looked for, except any that an order of spins or orbitals brings, so the crystal may be unstable against one.", "The hull is built from a list of measured and predicted phases of these elements, in the same method. Most of those were relaxed by a learned potential and then loosely by DFT, which in a few left the potential's cell as it was.", "In our tests the cohesive energies of 22 transition metals missed by 0.4 eV per atom on average, and a compound carries its elements' errors in proportion.", "The states at the Fermi level are averaged over about 0.1 eV.", "A label such as Fe1 counts that element's sites, in the structure's order.", "Our list of phases has no other structure of this formula, so none was compared.", "r²SCAN puts the magnetic metals Cr, Fe and Co too low in energy beside many of their compounds, so one that has been made can seem unstable, most of all where that element is among its competing phases. In our tests, the formation energies of CoSb, Co₂P, Zr₂Co, HfCo₂, FeGe, FeSi and Cr₃Si lay about 0.1 to 0.2 eV per atom above measured ones, but those of Pt's alloys with Cr or Fe (CrPt₃, FePt, FePt₃ and Fe₃Pt) lay about as far below.", "r²SCAN can give a metal moments that are too large, or that the real one lacks, and can choose the wrong order."], "structure": {"cell": {"a": 4.81, "b": 8.322, "c": 8.576}, "sites": [["Y", "2a", 0, 0, 0], ["V", "2a", 0, 0, 0.3706], ["Fe", "2a", 0, 0, 0.6422], ["Fe", "2b", 0, 0.5, 0.7361], ["Fe", "4d", 0, 0.294, 0.5081], ["Fe", "4d", 0, 0.3565, 0.0069], ["Fe", "8e", 0.2509, 0.2532, 0.2551], ["Co", "2b", 0, 0.5, 0.2727]], "relaxed_in": "r²SCAN", "before_relaxation": {"source": "a calculated one, made by putting other elements into a structure from the Materials Project or the Crystallography Open Database and relaxing it with the learned potential PET-OMat", "space_group": "Imm2", "cell": {"a": 4.69, "b": 8.378, "c": 8.435}, "sites": [["Y", "2a", 0, 0, 0], ["V", "2a", 0, 0, 0.3725], ["Fe", "2a", 0, 0, 0.6424], ["Fe", "2b", 0, 0.5, 0.7354], ["Fe", "4d", 0, 0.2802, 0.5059], ["Fe", "4d", 0, 0.3575, 0.0059], ["Fe", "8e", 0.25, 0.25, 0.2545], ["Co", "2b", 0, 0.5, 0.2743]]}}, "values": {"formation_energy_eV_per_atom": -0.051, "energy_above_hull_meV_per_atom": 38, "cohesive_energy_eV_per_atom": 4.68, "band_gap_eV": 0.0, "states_at_fermi_level_per_eV_per_atom": 0.47, "unenhanced_sommerfeld_coefficient_mJ_per_K2_per_mol_of_atoms": 1.12, "density_g_per_cm3": 7.33, "volume_Å3_per_atom": 13.2, "magnetic_order": "ferrimagnetic", "kind_of_order_is_decided_in_this_method": true, "net_moment_μB_per_formula_unit": 24.21, "dimensions_of_bonding": 3, "is_polar": true, "nearest_neighbours_Å": {"V–Fe": 2.33, "Fe–Co": 2.39, "Fe–Fe": 2.39, "Y–Fe": 2.95}, "neighbours": {"Y": "17 Fe at 2.95 to 3.27 Å, 2 Co at 3.10 Å and 1 V at 3.18 Å", "V": "13 Fe (1 at 2.33 and 12 at 2.62 to 2.93 Å) and 1 Y at 3.18 Å", "Fe1": "1 V at 2.33 Å, 10 Fe (4 at 2.57, 2 at 2.70 and 4 at 2.93 Å), 2 Co at 2.65 Å and 1 Y at 3.07 Å", "Fe2": "8 Fe (4 at 2.43, 2 at 2.60 and 2 at 2.61 Å), 2 V at 2.67 Å and 2 Y at 3.14 Å [distorted icosahedron]", "Fe3": "8 Fe at 2.47 to 2.71 Å, 1 Co at 2.65 Å, 1 V at 2.72 Å and 2 Y at 2.95 Å [distorted icosahedron]", "Fe4": "10 Fe at 2.39 to 2.93 Å, 1 Co at 2.57 Å, 2 V at 2.93 Å and 1 Y at 2.97 Å", "Fe5": "1 Co at 2.39 Å, 8 Fe at 2.40 to 2.63 Å, 1 V at 2.62 Å and 2 Y at 3.17 and 3.27 Å [icosahedron]", "Co": "10 Fe (4 at 2.39, 2 at 2.57 and 4 at 2.65 Å) and 2 Y at 3.10 Å [distorted icosahedron]"}, "lowest_mixture_of_other_formulas": [{"formula": "VFe7", "space_group": "I4/mmm", "share_of_atoms": 0.615, "formation_energy_eV_per_atom": -0.08, "structure_is_from": "our own calculations"}, {"formula": "Fe5Co2", "space_group": "R-3m", "share_of_atoms": 0.179, "formation_energy_eV_per_atom": -0.146, "structure_is_from": "Alexandria"}, {"formula": "Fe4Co", "space_group": "I4/mmm", "share_of_atoms": 0.128, "formation_energy_eV_per_atom": -0.109, "structure_is_from": "Alexandria"}, {"formula": "Y", "share_of_atoms": 0.077}], "energy_above_that_mixture_meV_per_atom": 38}, "notes_on_the_results": {"notes": ["The formation energy is relative to hcp Y (ferromagnetic in r²SCAN, unlike the real metal; the moments lower that metal by about 40 meV per Y atom), bcc V, ferromagnetic bcc Fe and ferromagnetic fcc Co (lower in r²SCAN than its usual form)."]}, "run_times": {"relaxation_and_ground_state": ["The learned potential PET-OMat, first guess at the structure, which DFT may not use (13 atoms): 9 s on 4 vCPUs (Intel Xeon).", "r²SCAN single point, 7 runs (spin-polarised): from 76 s (13 atoms, 75 k-points) to 6.0 min (13 atoms, 256 k-points, light settings) on 4 vCPUs, summing to 30 min.", "r²SCAN single point, 41 runs (spin-polarised, light settings): from 37 s (13 atoms, 256 k-points) to 8.0 min (26 atoms, 128 k-points) on 16 vCPUs, summing to 2.4 h.", "r²SCAN single point, 4 runs (13 atoms, 256 k-points, spin-polarised, light settings): 3.2 to 9.6 min each on 32 vCPUs, summing to 22 min.", "r²SCAN single point (13 atoms, 256 k-points, spin-polarised, light settings): 9.1 min on one H100 GPU.", "r²SCAN relaxation (13 atoms, 256 k-points, spin-polarised, 7 steps): 97 s on 4 vCPUs (Intel Xeon 6975P-C).", "r²SCAN relaxation (13 atoms, 256 k-points, spin-polarised, 8 steps): 76 s on 16 vCPUs (AMD EPYC).", "r²SCAN single point, 2 runs (13 atoms, 256 k-points, light settings): 21 s and 31 s (spin-polarised) on 4 vCPUs.", "r²SCAN single point, 8 runs (spin-polarised): from 17 s (13 atoms, 256 k-points, light settings) to 62 s (13 atoms, 540 k-points) on 16 vCPUs (AMD EPYC), summing to 4.6 min.", "r²SCAN single point, with its SCF unconverged, 3 runs (13 atoms, 256 k-points, spin-polarised, light settings): 7.1 to 12 min each on 4 vCPUs (Intel Xeon 6975P-C), summing to 29 min.", "r²SCAN single point, with its SCF unconverged, 4 runs (13 atoms, 256 k-points, spin-polarised, light settings): 5.8 to 10 min each on 16 vCPUs (AMD EPYC), summing to 29 min.", "r²SCAN single point with band energies (13 atoms, 500 k-points, bands at 228 k-points, spin-polarised): 5 s on one H100 GPU.", "Together these used 64 vCPU-hours and 9.1 min of an H100."]}}